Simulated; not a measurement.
{"material": "amorphous Hf₅₄Y₃₈Al₈ oxynitride with 19% N", "family": "amorphous high-κ oxides", "design": {"base": "Hf", "second": "Y", "second_percent": 38, "third": "Al", "third_percent": 8, "fourth": null, "fourth_percent": 0, "nitrogen": 19}, "nominal_atomic_percent": {"Al": 3.06, "Hf": 20.64, "N": 11.74, "O": 50.04, "Y": 14.52}, "method": "One cell of this glass, which learned potentials quenched from the melt and DFT then relaxed. One cell's values scatter about the glass's. Springs kept the hot anions from pairing. So fast a quench leaves more disorder than a real glass has, and the composition may really crystallise or unmix. VASP then calculated the cells in r²SCAN+rVV10 at one k-point, without spin. A learned potential proposes how the ions follow a strain or a field, and directions in which it slides are pinned. That can leave one cell's modulus a fifth too high. The moduli are Voigt's averages, an upper bound. Neighbours are counted within 1.32 times the cation's usual distance to its three nearest anions, and their means are over the cations. The mean bond length averages each kind of bond's median. The formation energy is from the elements' crystals and molecules, with no correction. The electrons' responses are plain r²SCAN's. The spectrum is of independent electrons on a finer mesh, with the empty bands raised by HSE06's shift. Tauc's line is fitted where α is 30,000 to 200,000 per cm, and no gap is given where it ends well below the cells' lowest transitions. The index is at 633 nm, from ε∞ in a finite field, with that spectrum's dispersion.", "check_against_measurements": {"summary": "Against measurements on dense films and bulk glasses of oxides and oxynitrides, this method's mean error, and its root-mean-square error in a change, were: density 1% low and 5% (45 cases); Young's modulus 18% low and 21% (29 cases); index 1% high and 3% (34 cases); dielectric constant κ 3% low and 37% (76 cases); Tauc gap 13% low and 23% (31 cases, and 1 with no value). Over amorphous materials of all sorts, they were 1% high and 2% for 50 bond lengths, and 1% high and 13% for 53 coordination numbers. No formation energy or thermal conductivity was compared.", "properties": {"density": {"bar": "met", "least_change_taken_as_resolved": "12%"}, "Young's modulus": {"bar": "missed, with an error in a change of 21% (23% among films), against a bar of 11% and 64% for predicting no change", "least_change_taken_as_resolved": "26%"}, "refractive index": {"bar": "missed, with an error in a change of 4.1% among films, against a bar of 3.5% and 19% for predicting no change", "least_change_taken_as_resolved": "7%"}, "dielectric constant κ": {"bar": "missed, with an error in a change of 37% (45% among films), against a bar of 15% and 90% for predicting no change", "least_change_taken_as_resolved": "57%"}, "Tauc gap": {"bar": "missed, with an error in a change of 23%, against a bar of 9% and 39% for predicting no change", "least_change_taken_as_resolved": "26%"}, "mean bond length": {"bar": "missed, with an error in a change of 2.7% among films, against a bar of 2% and 22% for predicting no change", "least_change_taken_as_resolved": "4%"}, "mean coordination number": {"bar": "missed, with an error in a change of 13% (15% among films), against a bar of 10% and 69% for predicting no change", "least_change_taken_as_resolved": "17%"}}}, "atoms_in_the_cell": {"Al": 4, "Hf": 21, "N": 12, "O": 51, "Y": 14}, "density_g_per_cm3": 7.485, "youngs_modulus_gpa": 124.12, "mean_coordination": 6.026, "mean_bond_length_angstrom": 2.175, "formation_energy_ev_per_atom": -3.299, "bulk_modulus_gpa": 108.083, "shear_modulus_gpa": 47.425, "failures": [], "structure_from_the_learned_potential": {"cubic_cell_side_angstrom": 11.094, "positions_angstrom": {"Al": [[0.854, 5.433, 4.57], [7.872, 6.209, 10.159], [7.505, 10.369, 2.384], [1.977, 0.238, 4.642]], "Hf": [[7.894, 1.047, 10.223], [9.44, 6.548, 6.114], [4.676, 9.493, 6.031], [0.498, 1.52, 10.059], [5.159, 0.878, 4.031], [0.805, 8.52, 5.288], [4.887, 3.373, 5.878], [2.657, 3.208, 3.554], [2.808, 6.947, 2.501], [6.448, 7.34, 1.22], [1.013, 4.81, 0.864], [7.68, 1.653, 6.841], [2.122, 9.468, 8.253], [2.384, 3.702, 8.845], [0.496, 2.307, 6.193], [4.355, 9.939, 1.077], [3.591, 1.878, 0.634], [4.432, 1.088, 8.828], [5.697, 5.926, 4.309], [6.534, 7.026, 7.172], [8.961, 9.276, 0.299]], "N": [[2.627, 1.982, 9.908], [6.456, 2.216, 5.242], [0.661, 2.858, 8.096], [6.446, 1.203, 8.561], [7.863, 8.515, 2.132], [5.202, 8.421, 0.058], [4.248, 4.508, 4.239], [2.103, 6.56, 0.72], [6.934, 5.45, 0.464], [9.911, 8.155, 4.993], [8.288, 0.077, 0.915], [4.941, 6.553, 2.475]], "O": [[4.506, 2.245, 2.532], [1.275, 1.625, 3.723], [10.547, 8.736, 10.145], [7.922, 3.057, 10.363], [9.47, 5.554, 10.111], [10.81, 3.23, 11.027], [4.829, 7.709, 8.231], [2.949, 8.868, 2.053], [4.999, 7.563, 5.433], [1.042, 7.326, 3.583], [9.593, 2.384, 5.928], [2.823, 9.271, 10.171], [5.375, 5.258, 6.552], [4.15, 2.839, 7.754], [1.237, 4.991, 9.882], [5.731, 10.762, 2.368], [1.448, 3.82, 5.245], [8.497, 7.735, 7.453], [5.03, 3.112, 10.946], [0.814, 10.138, 4.1], [10.412, 5.568, 1.621], [3.784, 5.202, 8.826], [1.376, 6.479, 5.896], [1.427, 0.571, 6.294], [0.207, 0.501, 0.642], [0.308, 8.824, 7.345], [3.647, 10.658, 4.564], [7.021, 4.682, 3.242], [6.939, 5.87, 8.74], [6.114, 10.475, 4.985], [6.462, 9.124, 7.043], [8.755, 11.032, 6.761], [3.652, 2.006, 5.013], [2.093, 7.421, 8.574], [7.714, 7.892, 10.528], [2.741, 8.791, 6.322], [9.646, 1.278, 9.231], [2.81, 0.163, 1.224], [1.719, 5.01, 3.03], [10.487, 9.163, 1.692], [8.539, 10.903, 3.707], [10.347, 5.511, 7.542], [2.38, 3.29, 1.424], [0.878, 10.849, 9.077], [7.801, 3.459, 7.643], [10.14, 5.301, 4.533], [4.03, 10.511, 7.828], [9.377, 2.676, 2.667], [7.525, 6.269, 5.449], [4.909, 0.232, 10.644], [8.13, 10.168, 9.564]], "Y": [[9.714, 3.774, 8.763], [6.073, 9.402, 9.288], [8.13, 9.56, 5.412], [3.586, 7.064, 10.149], [9.961, 10.141, 8.339], [10.344, 0.615, 2.651], [9.966, 7.408, 2.85], [5.454, 4.294, 1.735], [3.333, 6.549, 6.914], [0.033, 6.816, 9.103], [8.943, 4.064, 0.96], [6.089, 3.911, 9.156], [1.236, 9.627, 0.589], [8.587, 3.623, 4.359]]}}, "structure_relaxed_by_dft": {"cubic_cell_side_angstrom": 11.052, "positions_angstrom": {"Al": [[0.852, 5.433, 4.564], [7.802, 6.194, 10.019], [7.438, 10.322, 2.351], [2.003, 0.221, 4.732]], "Hf": [[7.867, 1.068, 10.163], [9.437, 6.551, 6.018], [4.703, 9.575, 6.111], [0.456, 1.578, 9.97], [5.162, 0.966, 4.022], [0.866, 8.463, 5.281], [4.763, 3.495, 5.809], [2.533, 3.15, 3.54], [2.994, 6.575, 2.575], [6.488, 7.291, 1.217], [1.13, 4.56, 0.858], [7.447, 1.515, 6.7], [2.131, 9.451, 8.249], [2.395, 3.731, 8.847], [0.47, 2.295, 6.154], [4.247, 9.635, 1.182], [3.508, 1.673, 0.73], [4.406, 1.135, 8.931], [5.731, 5.979, 4.261], [6.535, 7.085, 7.112], [8.926, 9.258, 0.288]], "N": [[2.571, 2.023, 9.94], [6.359, 2.492, 5.091], [0.665, 2.917, 8.086], [6.396, 1.081, 8.564], [7.921, 8.497, 2.079], [5.236, 8.331, 0.04], [4.097, 4.696, 4.071], [3.175, 5.428, 0.942], [6.774, 5.412, 0.296], [9.913, 8.187, 4.899], [8.232, 0.12, 0.922], [5.034, 7.026, 2.669]], "O": [[4.431, 2.284, 2.504], [1.136, 1.616, 3.952], [10.514, 8.658, 10.105], [7.931, 3.073, 10.279], [9.38, 5.495, 9.98], [10.798, 3.268, 10.957], [4.834, 7.716, 8.225], [2.718, 8.281, 1.512], [5.194, 7.712, 5.438], [1.186, 7.174, 3.625], [9.519, 2.48, 5.947], [2.865, 9.241, 10.132], [5.286, 5.358, 6.424], [4.15, 2.839, 7.741], [1.363, 5.169, 9.945], [5.658, 10.592, 2.509], [1.46, 3.848, 5.292], [8.522, 7.805, 7.333], [4.983, 2.865, 10.834], [1.011, 10.013, 4.074], [10.57, 5.664, 1.413], [3.822, 5.208, 8.746], [1.304, 6.444, 5.973], [1.408, 0.524, 6.384], [0.164, 0.609, 0.638], [0.33, 8.799, 7.312], [3.714, 10.651, 4.591], [6.97, 4.831, 3.067], [6.976, 5.81, 8.56], [6.156, 10.954, 5.453], [6.493, 9.178, 7.096], [8.784, 11.039, 6.678], [3.611, 2.042, 4.977], [2.078, 7.409, 8.588], [7.728, 7.853, 10.449], [2.794, 8.77, 6.322], [9.605, 1.29, 9.143], [2.776, 11.02, 1.449], [1.54, 4.857, 2.987], [10.486, 9.23, 1.676], [8.387, 10.928, 3.703], [10.231, 5.456, 7.455], [2.035, 2.818, 1.56], [0.87, 10.769, 9.165], [7.549, 3.318, 7.55], [10.096, 5.333, 4.428], [4.009, 10.518, 7.884], [9.29, 2.769, 2.616], [7.543, 6.177, 5.433], [4.75, 0.11, 10.729], [8.126, 10.145, 9.543]], "Y": [[9.508, 3.707, 8.558], [5.998, 9.432, 9.292], [8.11, 9.539, 5.387], [3.546, 6.966, 10.209], [9.918, 10.099, 8.278], [10.198, 0.718, 2.59], [10.072, 7.415, 2.776], [5.2, 4.328, 1.545], [3.328, 6.583, 6.924], [11.035, 6.757, 9.01], [8.921, 4.174, 0.891], [6.013, 3.929, 9.135], [1.16, 9.717, 0.445], [8.446, 3.703, 4.328]]}}, "run_times": ["melt and quench on the learned potential PET-MAD-S 1.6, 5 runs (102 atoms): 5,350 to 8,673 s each on 4 vCPUs (AMD EPYC).", "r²SCAN+rVV10 relaxation in VASP, 6 runs (102 atoms): 270 to 1,418 s each on 16 vCPUs (AMD EPYC, Intel Xeon).", "r²SCAN response to a field in VASP, 4 runs (102 atoms): 1,248 to 1,369 s each on 16 vCPUs (AMD EPYC, Intel Xeon).", "r²SCAN+rVV10 force constants in VASP, 4 runs (102 atoms): 494 to 655 s each on 16 vCPUs (Intel Xeon).", "r²SCAN+rVV10 elastic constants in VASP, 6 runs (102 atoms): 856 to 2,097 s each on 16 vCPUs (AMD EPYC, Intel Xeon).", "HSE06 levels in VASP, 4 runs (102 atoms): 267 to 304 s each on 16 vCPUs (AMD EPYC, Intel Xeon).", "r²SCAN optical spectrum in VASP, 4 runs (102 atoms): 650 to 1,498 s each on 16 vCPUs (AMD EPYC).", "melt and quench on the learned potential PET-MAD-S 1.6 (with VASP's single points, to correct its pressure) (102 atoms): 8,596 s on 4 vCPUs (AMD EPYC)."]}